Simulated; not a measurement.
{"material": "amorphous SiO₂/largely crystalline HfO₂ with an oxide layer of 50% B and 50% Ba, at 10.9×10¹⁴ cations/cm²", "family": "thinner and thicker dipole layers between amorphous silica and largely crystalline hafnia", "design": {"dopant": "B", "codopant": "Ba", "share": 50, "cations": 12}, "added_cations_1e14_per_cm2": {"B": 5.44, "Ba": 5.44}, "method": "Learned potentials made this structure. NEP89 quenched the two films, and PET-MAD relaxed them, and then, with every mass set to 25 u, melted the middle of the stack at 5000 K, held it at 3200 K for 4.5 ps, cooled it to 1400 K in 9 ps and then to 100 K, and relaxed it. r²SCAN at 500 eV (PAW, Γ point, dipole correction) then relaxed it for up to 12 steps, towards 0.12 eV/Å. Atoms tagged 0 stayed where the potentials put them, and those tagged 2 moved as one body. The undoped stacks' and crystalline oxides' values were calculated beforehand in the DFT code, with the same PAW files. A threshold shift is the vacuum step of a blank, which is the same stack with a layer of HfO₂, less this stack's. The blank's layer has as many cations as this one. What HSE06 adds to the blank is taken from a blank with eight. No cell was tested for whether bonds still join the silica to the hafnia.", "check_against_measurements": "At this dose the method failed its check. With La, Al and Y, mean shifts from the blank were 0.37 V off, where predicting no shift gives 0.29, though the three came out in the measured order. From the stack with no layer, which wasn't the check's zero, they were 0.20 V off. The measured values were interpolated or scaled from other doses, and the other elements and quantities are unchecked at this one. No measured shift was compared for B. No measured shift was compared for Ba.", "limits": "There is no silicon channel, gate metal or fixed charge, and the layer was put at the interface by hand. The potentials have no explicit long-range electrostatics. PET-MAD's energies favour large dipoles more than r²SCAN's do, so it probably exaggerates differences between layers. The slab's free faces can set its gap. The melt's height is fixed by an assumed volume for each oxide, which the added thickness mostly repeats.", "note": "This is one small glass. Its step scatters from glass to glass by 0.6 to 1.2 V, depending on the layer, so only the mean of many is a prediction. A state's shares are as the DFT code divides it among the atoms, and another division would give other shares.", "zero_of_the_shifts": "The blank only adds HfO₂ to HfO₂, which should shift nothing, yet its vacuum step lies 0.41 ± 0.05 V from that of the stack with no layer, for an unknown cause. So the zero of these shifts is unsure by about that much, and those from the blank were mostly more negative than the measured ones.", "threshold_shift_of_all_cells_V": {"mean": -1.171, "standard_error": 0.091, "cells": 126, "mean_from_the_stack_with_no_layer": -0.758}, "r2SCAN": {"vacuum_step_hafnia_less_silica_eV": -1.179, "slab_gap_eV": 3.668, "highest_filled_state_shares": {"O": 0.93, "Si": 0.01, "Hf": 0.0, "Ba": 0.04, "B": 0.02}, "lowest_empty_state_shares": {"O": 0.4, "Si": 0.0, "Hf": 0.6, "Ba": 0.0, "B": 0.0}, "threshold_shift_V": -1.072, "largest_force_left_eV_per_angstrom": 0.099, "dopants": {"B": {"effective_coordination_number": 3.09, "oxygen_bond_angstrom": 1.396, "share_of_its_oxygens_on_Si": 0.06, "share_of_its_oxygens_on_Hf": 0.67}, "Ba": {"effective_coordination_number": 5.66, "oxygen_bond_angstrom": 2.737, "share_of_its_oxygens_on_Si": 0.24, "share_of_its_oxygens_on_Hf": 0.56}}, "Si_O_Si_bridges": 46, "oxygens_on_one_Si": 4, "O_O_bonds": 0}, "structure_from_the_learned_potentials": {"cell_angstrom": [10.5, 10.5, 30.0], "elements": "O O O O O Si Si Si Si O Si Si O O O O O O O O Si Si O O Si Si O O O O Si O O Si Si O O Si O O Si Si Si Si O Si O O O O O O Si Si O O O Si O O O O O Si O O O O O Si O O Hf O Hf Hf Hf Hf O O O O O O O O O O O Hf O O O O O O O O O O O O O O Hf Hf Hf O O O O O Hf Hf Hf O O O O O Hf Hf Hf Hf Hf Hf O Hf O Hf Hf O O O O O Hf Hf O O Hf O O O O Ba O O B B O B O Ba O O B Ba Ba O O O O B Ba B O O O Ba O", "tags": "011010011110010011100101011000111100001111111011100001110000000000111001221111211121211221222121121212211212212121211212122122221122111121222112111111111111111111111111111", "positions_angstrom": [[1.5, 6.109, 8.398], [9.705, 1.935, 11.761], [10.376, 9.749, 11.632], [9.453, 1.032, 5.071], [10.159, 7.208, 12.328], [4.208, 8.184, 6.076], [9.647, 2.476, 5.866], [9.061, 6.088, 12.793], [0.52, 8.248, 11.402], [3.742, 9.323, 10.295], [8.051, 4.85, 9.246], [3.072, 6.487, 8.265], [7.533, 4.379, 7.768], [9.434, 4.63, 12.207], [8.498, 3.562, 5.453], [2.8, 2.696, 7.39], [2.241, 1.557, 9.682], [0.918, 3.567, 10.752], [5.078, 7.399, 11.631], [9.347, 2.106, 7.429], [7.524, 4.675, 6.181], [9.849, 3.439, 11.158], [7.769, 8.031, 7.51], [3.637, 3.254, 11.174], [6.704, 9.218, 7.54], [0.069, 6.761, 8.719], [7.528, 6.593, 12.353], [3.265, 4.152, 5.306], [8.193, 6.123, 5.797], [9.105, 8.671, 5.27], [2.172, 2.468, 11.063], [6.026, 2.467, 12.414], [9.185, 0.487, 9.589], [6.334, 0.86, 12.158], [9.963, 10.041, 5.583], [0.976, 9.902, 5.063], [5.645, 8.907, 6.355], [2.952, 1.328, 8.255], [5.626, 0.564, 10.758], [3.097, 4.418, 16.902], [6.196, 6.125, 11.475], [3.617, 7.839, 10.904], [9.317, 0.455, 11.212], [4.681, 3.484, 12.414], [9.358, 5.823, 9.228], [2.338, 2.895, 5.834], [7.87, 0.256, 11.945], [3.548, 6.678, 9.792], [6.824, 5.624, 10.042], [3.351, 7.867, 7.43], [0.69, 3.065, 5.702], [9.98, 10.101, 7.205], [4.397, 5.188, 5.944], [4.934, 10.2, 9.632], [5.934, 9.124, 8.959], [3.981, 3.479, 13.855], [5.934, 4.643, 5.741], [2.359, 10.478, 5.678], [3.961, 5.355, 7.513], [3.424, 9.337, 5.256], [2.252, 0.192, 7.311], [2.692, 1.472, 5.084], [4.458, 0.77, 8.519], [8.807, 7.499, 6.403], [10.143, 7.243, 7.266], [4.354, 6.725, 5.33], [0.295, 7.911, 9.834], [8.66, 3.557, 10.024], [5.408, 4.938, 12.192], [9.003, 0.622, 7.986], [7.481, 0.161, 7.557], [2.154, 7.94, 11.736], [4.048, 5.02, 24.508], [5.198, 3.269, 24.933], [7.884, 8.661, 20.568], [5.914, 3.424, 19.43], [0.769, 6.838, 19.352], [0.304, 0.185, 19.494], [10.448, 3.278, 24.937], [0.036, 0.167, 17.413], [1.772, 6.693, 21.228], [9.562, 3.264, 21.346], [2.756, 3.276, 24.883], [4.11, 3.187, 20.478], [5.519, 5.02, 23.119], [7.879, 4.371, 18.97], [9.19, 6.926, 20.201], [5.518, 8.522, 23.116], [10.445, 10.278, 24.932], [0.342, 8.738, 16.845], [8.003, 10.276, 24.882], [8.045, 8.526, 22.925], [5.519, 1.523, 23.114], [8.599, 2.121, 16.646], [2.753, 10.273, 24.879], [9.427, 1.736, 19.208], [0.146, 8.735, 18.968], [2.797, 1.528, 22.924], [4.147, 10.34, 20.496], [2.796, 8.527, 22.92], [9.331, 10.264, 20.882], [5.195, 10.272, 24.929], [5.193, 6.77, 24.931], [2.334, 5.146, 19.034], [9.459, 3.401, 17.834], [1.384, 10.278, 23.406], [3.019, 1.432, 20.797], [8.046, 5.024, 22.927], [10.444, 6.775, 24.933], [8.99, 8.888, 16.182], [8.001, 6.779, 24.882], [6.972, 3.362, 21.255], [6.637, 3.272, 23.407], [8.05, 1.403, 20.777], [1.387, 3.279, 23.408], [6.843, 10.279, 21.319], [6.868, 6.588, 21.297], [8.048, 1.528, 22.926], [1.793, 9.044, 15.508], [8.005, 3.276, 24.884], [3.356, 5.185, 20.796], [4.046, 8.521, 24.505], [9.296, 8.525, 24.51], [8.463, 5.052, 20.839], [6.633, 6.772, 23.408], [9.299, 5.025, 24.511], [2.752, 6.777, 24.875], [4.051, 1.522, 24.508], [10.419, 4.773, 19.901], [8.375, 0.143, 17.208], [6.634, 10.274, 23.407], [0.268, 8.527, 23.12], [1.494, 3.403, 21.214], [7.88, 9.498, 18.759], [1.949, 1.32, 19.223], [5.278, 5.421, 19.821], [9.3, 1.527, 24.511], [3.138, 8.637, 20.87], [0.269, 1.531, 23.12], [2.797, 5.022, 22.922], [1.382, 6.776, 23.404], [0.652, 6.8, 17.35], [6.69, 1.627, 19.232], [0.267, 5.026, 23.118], [5.262, 3.684, 17.531], [7.424, 6.619, 17.407], [6.668, 10.391, 16.302], [1.906, 1.666, 12.385], [3.136, 9.561, 15.572], [9.81, 5.201, 15.268], [1.637, 10.222, 21.25], [0.226, 3.748, 20.799], [0.976, 3.643, 17.644], [5.611, 1.996, 15.325], [5.019, 5.801, 16.418], [9.173, 4.899, 16.469], [2.095, 4.363, 17.876], [4.884, 9.76, 18.028], [6.494, 8.601, 14.403], [4.4, 6.994, 21.161], [0.512, 4.81, 14.869], [6.087, 7.787, 19.523], [5.765, 0.133, 13.439], [5.665, 6.735, 20.395], [1.654, 2.23, 14.734], [4.513, 4.713, 16.984], [3.372, 0.375, 15.83], [2.571, 8.076, 19.125], [4.128, 8.611, 15.504], [2.706, 6.363, 15.021], [8.974, 6.029, 14.419]]}, "structure_after_r2SCAN": {"cell_angstrom": [10.5, 10.5, 30.0], "elements": "O O O O O Si Si Si Si O Si Si O O O O O O O O Si Si O O Si Si O O O O Si O O Si Si O O Si O O Si Si Si Si O Si O O O O O O Si Si O O O Si O O O O O Si O O O O O Si O O Hf O Hf Hf Hf Hf O O O O O O O O O O O Hf O O O O O O O O O O O O O O Hf Hf Hf O O O O O Hf Hf Hf O O O O O Hf Hf Hf Hf Hf Hf O Hf O Hf Hf O O O O O Hf Hf O O Hf O O O O Ba O O B B O B O Ba O O B Ba Ba O O O O B Ba B O O O Ba O", "tags": "011010011110010011100101011000111100001111111011100001110000000000111001221111211121211221222121121212211212212121211212122122221122111121222112111111111111111111111111111", "positions_angstrom": [[1.5, 6.109, 8.398], [9.8, 1.916, 11.704], [10.468, 9.738, 11.619], [9.453, 1.032, 5.071], [10.219, 7.203, 12.301], [4.208, 8.184, 6.076], [9.647, 2.476, 5.866], [9.174, 6.032, 12.747], [0.598, 8.236, 11.384], [3.87, 9.378, 10.421], [8.102, 4.809, 9.238], [3.072, 6.487, 8.265], [7.533, 4.379, 7.768], [9.522, 4.607, 12.107], [8.498, 3.562, 5.453], [2.8, 2.696, 7.39], [2.273, 1.533, 9.695], [1.031, 3.561, 10.726], [5.164, 7.347, 11.604], [9.347, 2.106, 7.429], [7.524, 4.675, 6.181], [9.958, 3.411, 11.095], [7.769, 8.031, 7.51], [3.744, 3.193, 11.182], [6.704, 9.218, 7.54], [0.074, 6.77, 8.719], [7.617, 6.511, 12.338], [3.265, 4.152, 5.306], [8.193, 6.123, 5.797], [9.105, 8.671, 5.27], [2.256, 2.445, 11.076], [6.198, 2.452, 12.324], [9.213, 0.456, 9.58], [6.446, 0.841, 12.048], [9.963, 10.041, 5.583], [0.976, 9.902, 5.063], [5.645, 8.907, 6.355], [2.952, 1.328, 8.255], [5.877, 0.626, 10.575], [3.346, 4.012, 16.697], [6.26, 6.057, 11.484], [3.7, 7.852, 10.912], [9.412, 0.431, 11.195], [4.81, 3.402, 12.408], [9.36, 5.84, 9.232], [2.338, 2.895, 5.834], [7.989, 0.214, 11.977], [3.591, 6.727, 9.768], [6.861, 5.518, 10.063], [3.351, 7.867, 7.43], [0.69, 3.065, 5.702], [9.98, 10.101, 7.205], [4.397, 5.188, 5.944], [4.998, 10.221, 9.62], [5.918, 9.085, 8.938], [4.171, 3.302, 13.866], [5.934, 4.643, 5.741], [2.359, 10.478, 5.678], [3.961, 5.355, 7.513], [3.424, 9.337, 5.256], [2.252, 0.192, 7.311], [2.692, 1.472, 5.084], [4.458, 0.77, 8.519], [8.807, 7.499, 6.403], [10.143, 7.243, 7.266], [4.354, 6.725, 5.33], [0.329, 7.922, 9.82], [8.781, 3.512, 9.944], [5.451, 4.911, 12.248], [9.003, 0.622, 7.986], [7.481, 0.161, 7.557], [2.221, 7.929, 11.706], [4.414, 4.671, 24.29], [5.564, 2.92, 24.714], [8.218, 8.315, 20.326], [6.225, 3.082, 19.271], [1.106, 6.515, 19.118], [0.655, -0.134, 19.249], [10.814, 2.93, 24.718], [0.396, -0.14, 17.168], [2.115, 6.354, 21.004], [9.898, 2.896, 21.094], [3.122, 2.928, 24.665], [4.441, 2.844, 20.322], [5.884, 4.671, 22.9], [8.162, 4.062, 18.77], [9.539, 6.615, 19.987], [5.883, 8.173, 22.898], [10.81, 9.929, 24.713], [0.669, 8.417, 16.609], [8.368, 9.927, 24.664], [8.41, 8.177, 22.706], [5.885, 1.174, 22.896], [8.91, 1.832, 16.414], [3.119, 9.924, 24.661], [9.73, 1.378, 18.941], [0.524, 8.422, 18.724], [3.163, 1.18, 22.706], [4.493, 9.994, 20.282], [3.161, 8.178, 22.701], [9.683, 9.929, 20.633], [5.561, 9.923, 24.711], [5.559, 6.421, 24.713], [2.644, 4.789, 18.816], [9.717, 3.104, 17.638], [1.749, 9.93, 23.188], [3.364, 1.074, 20.584], [8.412, 4.676, 22.709], [10.81, 6.426, 24.714], [9.32, 8.621, 15.943], [8.367, 6.43, 24.664], [7.317, 3.021, 21.051], [7.003, 2.924, 23.189], [8.396, 1.058, 20.555], [1.752, 2.93, 23.19], [7.202, 9.937, 21.097], [7.209, 6.23, 21.072], [8.414, 1.179, 22.708], [2.176, 8.701, 15.338], [8.371, 2.927, 24.665], [3.678, 4.846, 20.584], [4.412, 8.172, 24.287], [9.662, 8.176, 24.292], [8.8, 4.724, 20.622], [6.998, 6.423, 23.189], [9.665, 4.676, 24.293], [3.118, 6.428, 24.657], [4.417, 1.173, 24.289], [10.735, 4.45, 19.69], [8.729, -0.151, 16.997], [7.0, 9.925, 23.188], [0.633, 8.178, 22.902], [1.828, 3.088, 20.997], [8.205, 9.159, 18.516], [2.296, 1.007, 19.005], [5.6, 5.08, 19.605], [9.666, 1.179, 24.293], [3.491, 8.289, 20.647], [0.635, 1.182, 22.902], [3.163, 4.673, 22.704], [1.748, 6.427, 23.185], [0.97, 6.471, 17.125], [7.013, 1.295, 19.02], [0.633, 4.677, 22.9], [5.47, 3.275, 17.406], [7.641, 6.311, 17.122], [7.018, 10.178, 16.077], [1.974, 1.654, 12.396], [3.517, 9.223, 15.411], [10.041, 4.979, 15.103], [1.991, 9.886, 21.026], [0.56, 3.414, 20.574], [1.231, 3.307, 17.442], [6.026, 1.837, 15.196], [5.288, 5.371, 16.253], [9.421, 4.59, 16.289], [2.364, 4.005, 17.683], [5.266, 9.481, 17.823], [6.795, 8.575, 14.108], [4.746, 6.65, 20.963], [0.726, 4.626, 14.65], [6.416, 7.444, 19.311], [5.756, 0.08, 13.245], [5.995, 6.389, 20.183], [1.976, 1.937, 14.837], [4.751, 4.301, 16.818], [3.738, 0.022, 15.74], [2.935, 7.71, 18.91], [4.515, 8.281, 15.299], [3.045, 6.004, 14.83], [9.153, 5.884, 14.364]]}, "run_times": ["melt and quench of 2 cells with the learned potential PET-MAD, 64 runs (171 atoms): 2,115 to 7,243 s each on 4 vCPUs (AMD EPYC, Intel Xeon).", "r²SCAN relaxation, 126 runs (171 atoms): 145 to 894 s each on 16 vCPUs (AMD EPYC, Intel Xeon).", "HSE06 single point, 4 runs (171 atoms): 556 to 896 s each on 16 vCPUs (AMD EPYC, Intel Xeon)."]}